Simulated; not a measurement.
{"formula": "Ti4MnIr5", "space_group": "P4/mmm", "property": "Bader charges", "method": {"name": "r²SCAN, with Bader's analysis of the density", "program": "our DFT code", "known_error": "In our tests on over 100 crystals, our DFT code's and VASP's mean charges of an element differed by 0.01 e in the median, and by about 0.3 e at most, in perchlorates, where our DFT code's match a calculation with all the electrons."}, "notes": ["Sites are numbered by element in the order of the structure's list, and are given only where an element's atoms differ by 0.05 e or more.", "A Bader charge is not an oxidation state: in a salt it's usually smaller, and in an alloy it also counts how the atoms share the space.", "Our own script averages the atoms' charges, and gives any maximum of the density on a bond between two like atoms of a non-metal or metalloid to those atoms.", "Electrons between the atoms, as in an electride, count as an atom's unless the density has a maximum there.", "The values leave out spin–orbit coupling.", "The remaining notes are on the crystal's structure and ground state.", "r²SCAN can give a metal moments that are too large, or that the real one lacks, and can choose the wrong order."], "caution": "The crystal's structure or ground state is in some doubt; see the notes after the results.", "values": {"mean_charges_e": {"Ti": 1.58, "Mn": 0.88, "Ir": -1.44}, "charges_of_unlike_sites_e": {"Ir1": -1.54, "Ir2": -1.31, "Ir3": -1.51}, "mean_basin_volumes_Å3": {"Ti": 8.7, "Mn": 10.2, "Ir": 20.6}}, "structure": {"cell": {"a": 3.167, "c": 14.768}, "sites": [["Ti", "2g", 0, 0, 0.1965], ["Ti", "2g", 0, 0, 0.3999], ["Mn", "1a", 0, 0, 0], ["Ir", "1d", 0.5, 0.5, 0.5], ["Ir", "2h", 0.5, 0.5, 0.1024], ["Ir", "2h", 0.5, 0.5, 0.3008]], "relaxed_in": "r²SCAN", "starting_structure": "a calculated one from the Alexandria database"}, "ground_state": {"method": "r²SCAN", "program": "our DFT code", "energy_above_hull_meV_per_atom": 55, "magnetic_order": "ferromagnetic", "kind_of_order_is_decided_in_this_method": false}, "notes_on_the_results": {"notes": ["The remaining notes are on the crystal's structure and ground state.", "The magnetic order is undecided, since the lowest states are too close to rank with confidence."]}, "run_times": {"this_property": ["Our DFT code, r²SCAN single point with Bader charges (10 atoms, 576 k-points, spin-polarised): 1.9 min on 4 vCPUs (AMD EPYC)."]}}